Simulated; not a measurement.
{"formula": "Ba2NbF8", "space_group": "Cm", "property": "magnetic ordering temperature, exchange couplings and magnons", "method": {"name": "r²SCAN fit to collinear orders' energies, with a classical Monte Carlo", "program": "The DFT code and UppASD 6.0.2", "known_error": "On insulators in our tests, it came within a quarter of the measured ordering temperature for 8 of 17, and was mostly too high."}, "notes": ["The couplings are from the energies of collinear orders, with the relaxed crystal held. 10 runs were made, in cells of up to 22 atoms. The k-meshes have 60 to 72 points.", "The Curie–Weiss temperature is much rougher than an ordering temperature, and can have the wrong sign where couplings compete.", "A coupling's neighbours are the number of such pairs that an atom of its first site has, on average.", "With the same couplings, quantum spins S would have mean-field and Curie–Weiss temperatures (S + 1)/S times as large as these classical ones.", "The remaining notes are on the crystal's structure and ground state.", "r²SCAN can choose the wrong magnetic order, or give one to a crystal that really has none."], "caution": "Some of these results are doubtful; see the notes after them.", "structure": {"cell": {"a": 6.383, "b": 15.498, "c": 4.175, "beta": 124.74}, "sites": [["Ba", "4b", 0, 0.165, 0], ["Nb", "2a", 0.4882, 0, 0.0514], ["F", "2a", 0.1749, 0, 0.0623], ["F", "2a", 0.6073, 0, 0.6645], ["F", "4b", 0.2689, 0.4139, 0.3122], ["F", "4b", 0.2888, 0.1034, 0.7391], ["F", "4b", 0.5002, 0.2312, 0.4941]], "relaxed_in": "r²SCAN", "starting_structure": "a calculated one from the Alexandria database"}, "values": {"neel_temperature_K": null, "mean_field_temperature_K": 40, "curie_weiss_temperature_K": -40, "model_keeps_the_order": true, "magnon_bandwidth_meV": 21, "fastest_magnon_speed_km_per_s": 13, "mean_spins_with_what_they_induce_μB": {"Nb": 1.0}, "chief_couplings": [{"pair": "Nb–Nb", "distance_Å": 4.17, "neighbours": 2, "spins": "opposed", "J_meV": -5.2}, {"pair": "Nb–Nb", "distance_Å": 6.38, "neighbours": 2, "spins": "opposed", "J_meV": -0.01}]}, "ground_state": {"method": "r²SCAN", "program": "dft", "energy_above_hull_meV_per_atom": 55, "magnetic_order": "antiferromagnetic"}, "notes_on_the_results": {"notes": ["They are fitted to E = −Σ J e·e over pairs of unit vectors, so a positive J favours parallel spins. There are 4 couplings, out to 8.4 Å, which take in those of longer bonds. Of the couplings, 2 are too small to tell from none, and taken as none. The fit has no separate term for one bond within that reach. The fit misses the energies by 0.00 meV per spin, where those energies span 10 meV per spin.", "All of one atom's couplings add up to: Nb +10.4 meV. In such a sum each counts as positive where it favours this order. In the model, parallel spins lie 10 meV per spin above this order, with the structure held.", "In the model this order is stable against every small turn, so no spiral, canting or other order lies lower.", "In a classical Monte Carlo (UppASD) it orders at 2.6 K, against 40 K in mean field. Its couplings of over a twentieth of the strongest join the spins only into chains. The Monte Carlo's figure then rests on what little holds the order together, and on the shape of the sample that was simulated, so it isn't given as a value. Whether and where the real crystal orders would also depend on quantum fluctuations and on the anisotropy, which is left out.", "The magnons are from linear spin-wave theory without anisotropy. The long waves' speed in the slowest direction couldn't be settled.", "The remaining notes are on the crystal's structure and ground state.", "Without a U, the gap in r²SCAN of a compound with moments on an open d shell can be several times too narrow."]}, "run_times": {"this_property": ["r²SCAN single point, 10 runs (22 atoms, spin-polarised): from 12 s (60 k-points) to 26 s (72 k-points) on 16 vCPUs (AMD EPYC), summing to 3.2 min.", "UppASD, classical Heisenberg Monte Carlo temperature scan with the model's ground state and spin waves (2 spins and 4 couplings per cell, supercells of some thousands of spins): 28 s on 16 vCPUs (AMD EPYC).", "Together these used 59 vCPU-minutes."]}}